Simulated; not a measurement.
{"formula": "Nb2RuZn3", "space_group": "P6_3/mmc", "property": "Mössbauer parameters", "of": {"nucleus": "99Ru"}, "method": {"name": "r²SCAN", "program": "dft", "known_error": "In our tests its isomer shifts missed 11 measured ones by 0.06 mm/s on average, of a range of 1.9."}, "notes": ["The parameters are for atoms at rest. Velocities are for the γ ray of 89.4 keV. The coupling is eQVzz, for the excited level's tabulated quadrupole moment Q of +231 mb (Stone, IAEA, INDC(NDS)-0833, 2021).", "The isomer shift is against Ru metal, from the density at the nucleus by a straight line that is fitted to the measured shifts of 11 sites. Four of those are complex ions, which we calculated in salts of our own choice. We haven't compared this nucleus's calculated couplings with measured ones."], "structure": {"cell": {"a": 4.941, "c": 8.464}, "sites": [["Nb", "4f", "1/3", "2/3", 0.051], ["Ru", "2a", 0, 0, 0], ["Zn", "6h", 0.8305, 0.661, 0.25]], "relaxed_in": "r²SCAN", "starting_structure": "a calculated one from the Alexandria database"}, "values": {"sites": {"Ru": {"isomer_shift_mm_per_s": -0.09, "quadrupole_coupling_mm_per_s": 0.22, "Vzz_1e21_V_per_m2": 2.82, "asymmetry": 0, "Vzz_axis": "along c"}}}, "ground_state": {"method": "r²SCAN", "program": "dft", "energy_above_hull_meV_per_atom": 104, "magnetic_order": "none"}, "notes_on_the_results": {"notes": ["By Löwdin's projections, Ru's d orbitals hold 7.59 electrons, and dxy + dx²−y² − (dxz + dyz)/2 − dz² is −0.14, with z along the axis of Vzz. These counts move charge from anions to cations, so they compare only between sites with like neighbours, and to about 0.03 electron. A positive imbalance makes Vzz more positive, but uneven p orbitals, which aren't counted, often outweigh it."]}, "run_times": {"this_property": ["r²SCAN single point with electric field gradients (12 atoms, 1,352 k-points): 13 s on 16 vCPUs (Intel Xeon).", "r²SCAN single point with electric field gradients (12 atoms, 600 k-points): 24 s on 4 vCPUs (Intel Xeon).", "r²SCAN single point (12 atoms, 600 k-points): 31 s on 4 vCPUs (Intel Xeon).", "Together these used 7.1 vCPU-minutes."]}}